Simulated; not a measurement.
{"material": "amorphous Hf₅₃Al₃₉Ti₈ oxide", "family": "amorphous high-κ oxides", "design": {"base": "Hf", "second": "Al", "second_percent": 39, "third": "Ti", "third_percent": 8, "fourth": null, "fourth_percent": 0, "nitrogen": 0}, "nominal_atomic_percent": {"Al": 13.9, "Hf": 18.89, "O": 64.35, "Ti": 2.85}, "method": "One cell of this glass, which learned potentials quenched from the melt and DFT then relaxed. One cell's values scatter about the glass's. Springs kept the hot anions from pairing. So fast a quench leaves more disorder than a real glass has, and the composition may really crystallise or unmix. VASP then calculated the cells in r²SCAN+rVV10 at one k-point, without spin. A cell counts as relaxed if no force is over 0.15 eV/Å. A learned potential proposes how the ions follow a strain or a field, and directions in which it slides are pinned. That can leave one cell's modulus a fifth too high. The moduli are Voigt's averages, an upper bound. Neighbours are counted within 1.32 times the cation's usual distance to its three nearest anions, and their means are over the cations. The mean bond length averages each kind of bond's median. The formation energy is from the elements' crystals and molecules, whose runs had their own cutoff and k-meshes, with no correction. The electrons' responses are plain r²SCAN's. The spectrum is of independent electrons on a finer mesh, with the empty bands raised by HSE06's shift. Tauc's line is fitted where α is 30,000 to 200,000 per cm, and no gap is given where it ends well below the cells' lowest transitions. The index is at 633 nm, from ε∞ in a finite field, with that spectrum's dispersion.", "check_against_measurements": {"summary": "Against measurements on dense films and bulk glasses of oxides and oxynitrides, this method's mean error, and its root-mean-square error in a change, were: density 1% low and 5% (45 cases); Young's modulus 18% low and 21% (29 cases); index 1% high and 3% (34 cases); dielectric constant κ 3% low and 37% (76 cases); Tauc gap 13% low and 23% (31 cases, and 1 with no value). Over amorphous materials of all sorts, they were 1% high and 2% for 50 bond lengths, and 1% high and 13% for 53 coordination numbers. No formation energy or thermal conductivity was compared.", "properties": {"density": {"bar": "met", "least_change_taken_as_resolved": "12%"}, "Young's modulus": {"bar": "missed, with an error in a change of 21% (23% among films), against a bar of 11% and 64% for predicting no change", "least_change_taken_as_resolved": "26%"}, "refractive index": {"bar": "missed, with an error in a change of 4.1% among films, against a bar of 3.5% and 19% for predicting no change", "least_change_taken_as_resolved": "7%"}, "dielectric constant κ": {"bar": "missed, with an error in a change of 37% (45% among films), against a bar of 15% and 90% for predicting no change", "least_change_taken_as_resolved": "57%"}, "Tauc gap": {"bar": "missed, with an error in a change of 23%, against a bar of 9% and 39% for predicting no change", "least_change_taken_as_resolved": "26%"}, "mean bond length": {"bar": "missed, with an error in a change of 2.7% among films, against a bar of 2% and 22% for predicting no change", "least_change_taken_as_resolved": "4%"}, "mean coordination number": {"bar": "missed, with an error in a change of 13% (15% among films), against a bar of 10% and 69% for predicting no change", "least_change_taken_as_resolved": "17%"}}}, "atoms_in_the_cell": {"Al": 14, "Hf": 19, "O": 65, "Ti": 3}, "density_g_per_cm3": 7.105, "youngs_modulus_gpa": 171.533, "mean_coordination": 5.833, "mean_bond_length_angstrom": 2.014, "formation_energy_ev_per_atom": -3.493, "static_dielectric_constant": 16.658, "refractive_index": 1.995, "tauc_gap_ev": 3.901, "bulk_modulus_gpa": 138.697, "shear_modulus_gpa": 66.286, "electronic_dielectric_constant": 3.867, "hse06_gap_between_levels_at_gamma_ev": 3.699, "failures": [], "structure_from_the_learned_potential": {"cubic_cell_side_angstrom": 10.517, "positions_angstrom": {"Al": [[6.78, 0.561, 7.722], [2.134, 0.655, 0.544], [6.633, 10.398, 1.681], [4.662, 4.915, 5.664], [5.122, 0.178, 9.732], [0.114, 1.922, 9.195], [8.713, 3.646, 8.111], [1.612, 4.28, 4.299], [9.06, 5.354, 5.095], [7.897, 6.224, 7.992], [6.007, 9.987, 4.765], [2.181, 6.941, 8.366], [1.522, 6.263, 5.847], [6.809, 4.409, 3.197]], "Hf": [[3.919, 1.434, 6.639], [9.751, 10.21, 1.413], [4.32, 5.769, 2.381], [1.89, 9.121, 5.755], [7.357, 8.654, 9.5], [10.096, 9.389, 8.193], [6.91, 2.859, 5.691], [1.738, 4.057, 7.779], [1.748, 8.173, 2.675], [10.262, 7.211, 10.512], [7.065, 2.421, 10.405], [5.055, 7.804, 7.161], [4.78, 1.959, 2.757], [1.725, 0.942, 3.523], [8.921, 2.427, 3.003], [1.851, 3.982, 0.847], [8.141, 7.264, 2.417], [3.844, 8.243, 0.376], [4.86, 5.457, 9.441]], "O": [[3.646, 4.639, 0.594], [4.916, 3.189, 6.2], [6.427, 6.88, 8.874], [1.429, 7.419, 4.481], [4.211, 5.913, 4.304], [2.918, 5.27, 8.784], [6.385, 4.649, 4.963], [2.536, 9.65, 3.965], [0.499, 5.233, 10.371], [8.557, 4.299, 3.791], [3.769, 7.602, 8.982], [5.028, 6.655, 0.553], [2.122, 2.321, 6.818], [0.472, 0.759, 10.492], [9.013, 2.129, 5.267], [0.983, 8.143, 8.993], [10.235, 8.247, 1.906], [5.785, 9.326, 0.418], [8.099, 7.377, 0.394], [8.492, 4.997, 9.275], [2.682, 1.937, 1.723], [0.944, 2.683, 4.374], [7.031, 0.532, 9.544], [7.214, 7.369, 6.634], [10.377, 8.646, 6.333], [1.509, 10.089, 1.834], [9.034, 7.491, 8.58], [5.532, 1.349, 0.89], [3.562, 1.612, 4.313], [8.378, 4.877, 6.74], [4.95, 5.762, 7.201], [5.16, 3.876, 2.614], [10.196, 0.864, 2.999], [6.053, 0.819, 5.997], [0.886, 5.906, 7.486], [0.278, 5.192, 5.023], [4.908, 1.33, 8.375], [9.271, 9.431, 10.093], [9.446, 5.854, 1.654], [0.037, 0.782, 7.806], [3.106, 10.156, 6.86], [5.948, 3.83, 9.652], [1.623, 2.858, 9.578], [10.371, 3.277, 1.614], [3.444, 10.288, 10.321], [7.712, 9.552, 4.764], [2.699, 7.445, 6.695], [5.609, 0.055, 3.135], [5.068, 8.736, 5.461], [0.813, 0.359, 5.332], [2.583, 4.725, 5.799], [8.139, 9.762, 7.551], [9.069, 2.662, 9.742], [5.7, 9.43, 8.322], [3.699, 7.807, 2.373], [6.541, 6.105, 2.641], [2.22, 4.782, 2.739], [8.095, 1.099, 1.488], [1.863, 7.489, 0.712], [6.828, 2.358, 3.657], [7.919, 9.267, 2.146], [7.522, 2.353, 7.612], [7.736, 3.668, 1.461], [10.364, 3.212, 7.612], [8.78, 7.017, 4.484]], "Ti": [[0.153, 1.872, 6.067], [8.465, 8.4, 5.808], [9.305, 4.425, 0.564]]}}, "structure_relaxed_by_dft": {"cubic_cell_side_angstrom": 10.499, "positions_angstrom": {"Al": [[6.757, 0.55, 7.713], [2.119, 0.669, 0.525], [6.616, 10.39, 1.671], [4.665, 4.908, 5.656], [5.104, 0.179, 9.708], [0.12, 1.931, 9.175], [8.692, 3.646, 8.1], [1.612, 4.271, 4.296], [9.042, 5.343, 5.084], [7.878, 6.219, 7.979], [6.005, 9.966, 4.75], [2.176, 6.93, 8.358], [1.523, 6.253, 5.839], [6.801, 4.381, 3.185]], "Hf": [[3.912, 1.425, 6.605], [9.721, 10.191, 1.406], [4.334, 5.77, 2.381], [1.903, 9.103, 5.739], [7.343, 8.641, 9.495], [10.082, 9.38, 8.187], [6.903, 2.845, 5.68], [1.733, 4.064, 7.769], [1.716, 8.157, 2.669], [10.244, 7.197, 10.494], [7.053, 2.409, 10.371], [5.029, 7.797, 7.145], [4.769, 1.952, 2.756], [1.714, 0.939, 3.503], [8.923, 2.42, 2.995], [1.849, 3.987, 0.851], [8.137, 7.253, 2.42], [3.827, 8.239, 0.376], [4.854, 5.456, 9.429]], "O": [[3.653, 4.639, 0.597], [4.906, 3.181, 6.187], [6.414, 6.875, 8.863], [1.426, 7.401, 4.48], [4.214, 5.911, 4.306], [2.904, 5.266, 8.79], [6.386, 4.635, 4.955], [2.517, 9.632, 3.94], [0.488, 5.207, 10.329], [8.552, 4.284, 3.781], [3.763, 7.593, 8.967], [5.025, 6.665, 0.555], [2.128, 2.319, 6.818], [0.451, 0.757, 10.465], [9.0, 2.119, 5.26], [0.986, 8.133, 8.979], [10.197, 8.232, 1.924], [5.76, 9.315, 0.413], [8.102, 7.348, 0.392], [8.467, 4.994, 9.267], [2.671, 1.936, 1.727], [0.928, 2.68, 4.358], [7.032, 0.509, 9.537], [7.19, 7.366, 6.617], [10.37, 8.634, 6.327], [1.503, 10.07, 1.807], [9.02, 7.481, 8.552], [5.52, 1.352, 0.887], [3.556, 1.592, 4.322], [8.366, 4.88, 6.733], [4.944, 5.749, 7.201], [5.14, 3.866, 2.624], [10.176, 0.839, 3.008], [6.051, 0.812, 5.979], [0.882, 5.906, 7.478], [0.277, 5.176, 5.027], [4.932, 1.326, 8.344], [9.261, 9.39, 10.079], [9.445, 5.84, 1.661], [0.036, 0.792, 7.79], [3.102, 10.126, 6.878], [5.946, 3.831, 9.627], [1.637, 2.84, 9.57], [10.354, 3.261, 1.603], [3.431, 10.282, 10.297], [7.714, 9.54, 4.751], [2.709, 7.424, 6.687], [5.604, 0.058, 3.13], [5.042, 8.731, 5.439], [0.833, 0.36, 5.334], [2.581, 4.715, 5.794], [8.129, 9.747, 7.543], [9.057, 2.661, 9.721], [5.692, 9.416, 8.296], [3.663, 7.792, 2.361], [6.538, 6.08, 2.631], [2.212, 4.781, 2.734], [8.085, 1.097, 1.477], [1.834, 7.45, 0.71], [6.817, 2.355, 3.641], [7.887, 9.243, 2.121], [7.507, 2.349, 7.611], [7.715, 3.658, 1.459], [10.345, 3.219, 7.602], [8.765, 7.002, 4.48]], "Ti": [[0.158, 1.867, 6.058], [8.454, 8.387, 5.807], [9.278, 4.424, 0.56]]}}, "run_times": ["melt and quench on the learned potential PET-MAD-S 1.6 (with VASP's single points, to correct its pressure), 6 runs (98 to 101 atoms): 8,665 to 11,299 s each on 4 vCPUs (AMD EPYC).", "r²SCAN+rVV10 relaxation in VASP, 6 runs (98 to 101 atoms): 280 to 5,453 s each on 16 vCPUs (AMD EPYC, Intel Xeon).", "r²SCAN response to a field in VASP, 4 runs (101 atoms): 979 to 1,576 s each on 16 vCPUs (AMD EPYC, Intel Xeon).", "r²SCAN+rVV10 force constants in VASP, 4 runs (101 atoms): 690 to 1,912 s each on 16 vCPUs (AMD EPYC, Intel Xeon).", "r²SCAN+rVV10 elastic constants in VASP, 6 runs (98 to 101 atoms): 1,091 to 1,540 s each on 16 vCPUs (AMD EPYC, Intel Xeon).", "HSE06 levels in VASP, 4 runs (101 atoms): 137 to 178 s each on 16 vCPUs (AMD EPYC, Intel Xeon).", "r²SCAN optical spectrum in VASP, 4 runs (101 atoms): 493 to 918 s each on 16 vCPUs (AMD EPYC)."]}